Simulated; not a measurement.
{"formula": "MgPt2Sn2", "space_group": "Pmmn", "property": "Mössbauer parameters", "of": {"nucleus": "119Sn"}, "method": {"name": "r²SCAN", "program": "dft", "known_error": "In our tests its isomer shifts missed 27 measured ones by 0.12 mm/s on average, and its splittings were typically a quarter off, and too large for tin(II)."}, "notes": ["The parameters are for atoms at rest. Velocities are for the γ ray of 23.87 keV. The splitting has the sign of eQVzz, for the excited level's tabulated quadrupole moment Q of −132 mb (Stone, IAEA, INDC(NDS)-0833, 2021). A site's number counts its element's sites in the structure's order.", "The isomer shift is against CaSnO₃ or SnO₂, from the density at the nucleus by a straight line that is fitted to the measured shifts of 27 sites. How well it ranks similar crystals hasn't been tested.", "Spin–orbit coupling is left out, which can move the gradients at and beside Pt and Sn. In our tests it moved some heavy elements' by next to nothing, and Bi's in Bi₂Se₃ by over half."], "structure": {"origin_choice": 2, "cell": {"a": 4.472, "b": 4.603, "c": 9.591}, "sites": [["Mg", "2a", 0.25, 0.25, 0.1725], ["Pt", "2b", 0.25, 0.75, 0.3363], ["Pt", "2b", 0.25, 0.75, 0.9903], ["Sn", "2a", 0.25, 0.25, 0.492], ["Sn", "2a", 0.25, 0.25, 0.831]], "relaxed_in": "r²SCAN", "starting_structure": "a calculated one from the Alexandria database"}, "values": {"sites": {"Sn1": {"isomer_shift_mm_per_s": 1.9, "quadrupole_splitting_mm_per_s": 0.56, "Vzz_1e21_V_per_m2": -6.73, "asymmetry": 0.05, "Vzz_axis": "along c (towards a neighbouring Mg)"}, "Sn2": {"isomer_shift_mm_per_s": 1.57, "quadrupole_splitting_mm_per_s": 0.83, "Vzz_1e21_V_per_m2": -9.98, "asymmetry": 0.09, "Vzz_axis": "along a"}}, "mean_isomer_shift_mm_per_s": 1.73}, "ground_state": {"method": "r²SCAN", "program": "dft", "energy_above_hull_meV_per_atom": 52, "magnetic_order": "none"}, "notes_on_the_results": {"notes": ["By Löwdin's projections, Sn1's valence shell holds 1.48 s and 2.68 p electrons, of which the p orbital along the axis of Vzz holds 1.00 electrons, and the two across it 0.84 each on average; Sn2's valence shell holds 1.51 s and 3.03 p electrons, of which the p orbital along the axis of Vzz holds 1.12 electrons, and the two across it 0.95 each on average. These counts move charge from anions to cations, so they compare only between sites with like neighbours, and to about 0.03 electron. In our tests an imbalance of under 0.2 electron followed the gradient poorly. In a few test crystals an s electron was worth about +3.6 mm/s of shift, and a p electron −0.4."]}, "run_times": {"this_property": ["r²SCAN single point with electric field gradients, 2 runs (10 atoms): 14 s (968 k-points) and 22 s (2,028 k-points) on 16 vCPUs (AMD EPYC).", "r²SCAN single point (10 atoms, 448 k-points): 35 s on 4 vCPUs (AMD EPYC).", "Together these used 12 vCPU-minutes."]}}